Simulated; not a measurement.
{"material": "amorphous Ga₀.₉Lu₀.₁O₁.₅ on 4H-SiC", "family": "amorphous insulators on GaN and silicon carbide", "design": {"channel": "4H-SiC", "host": "Ga", "guest": "Lu", "share": 0.1, "nitrogen": 0}, "what": "one periodic stack of amorphous Ga₀.₉Lu₀.₁O₁.₅ and 4H-SiC(0001), with two interfaces", "formula": "Ga40Lu4C120H24O78Si120", "method": "Quenched from the melt with the learned potential PET-MAD, and partly relaxed in r²SCAN with the channel's inner planes held. The barriers use this stack's line-up, HSE06 edges for the channel, and dielectric-dependent PBE0 edges for the vibrating glass. The channel is two mirrored halves, whose backs are capped with hydrogen and face each other across a gap.", "check_against_measurements": {"summary": "Barriers for holes were compared with 18 photoemission values from three groups, mostly of simple oxides on GaN. A change of insulator within one group's values was 0.63 eV off, against 1.03 eV for predicting no change, but among the metal oxides alone it was hardly better than predicting no change. Barriers for electrons failed the same check (1.6 eV off, no better than no change), and oxynitrides, the interface's own dipole and the other properties are unchecked.", "properties": {"barrier for holes": {"bar": "missed, with an error in a change of 0.63 eV, where 0.5 was allowed and predicting no change gives 1.03", "least_change_taken_as_resolved": "0.65 eV"}}, "failed": {"barrier for electrons": "an error in a change of 1.63 eV, against a bar of 0.50 and 1.60 for predicting no change"}}, "known_limit": "Against 12 measured cases on GaN and SiC, ten of this method's conduction edges were within about 0.8 eV, as often high as low. MgO's was about 3 eV too low, and that of an oxide of Al and Ti 1.5 eV too high. So a change in the barrier for electrons between insulators was no better than predicting none.", "caveats": ["By our own rule, a cell is partly crystallised if its cations' strongest Bragg peak is over half a perfect crystal's. Glassy ones have 0.15 to 0.4 of it, and some lie between.", "The hybrid's gaps of these glasses can miss those of real films by about 2 eV either way. Silica's is 9.9 eV against a measured 8.9 (Afanas'ev and Stesmans, 2000), and MgO's barriers on GaN are 2.3 eV for holes and 0.1 for electrons, against a measured 1.2 and 2.8 (Supardan and colleagues, 2019)."], "quench_ps": 14.4, "partly_crystallised": false, "strongest_bragg_peak_of_the_cations": 0.215, "barriers_ev": {"electrons": -0.682, "holes": 2.241}, "r2scan_gap_at_one_k_point_ev": 1.457, "largest_force_left_ev_angstrom": 0.056, "structure_from_learned_potential": {"lattice_angstrom": [[9.228, 5.328, 0.0], [-9.228, 5.328, 0.0], [0.0, 0.0, 45.001]], "sites_fractional": [["Si", 0.9986, 0.4961, 0.6085], ["Si", 0.1635, 0.831, 0.6073], ["Si", 0.0008, 0.9995, 0.61], ["Si", 0.1678, 0.3338, 0.6086], ["Si", 0.3309, 0.664, 0.6066], ["Si", 0.3306, 0.1626, 0.6096], ["Si", 0.5008, 0.5015, 0.6098], ["Si", 0.6643, 0.8319, 0.6095], ["Si", 0.4994, 0.9994, 0.6084], ["Si", 0.6659, 0.3326, 0.6088], ["Si", 0.8325, 0.6674, 0.6082], ["Si", 0.8359, 0.169, 0.61], ["C", 0.1644, 0.6647, 0.5943], ["C", 0.3325, 0.9984, 0.5949], ["C", 0.1656, 0.1659, 0.5955], ["C", 0.334, 0.499, 0.5948], ["C", 0.4993, 0.8326, 0.5948], ["C", 0.4971, 0.3323, 0.5959], ["C", 0.6656, 0.6664, 0.595], ["C", 0.8329, 0.9988, 0.5965], ["C", 0.6667, 0.1654, 0.5953], ["C", 0.8336, 0.5002, 0.5951], ["C", 0.9989, 0.8338, 0.5946], ["C", 0.0013, 0.3327, 0.5945], ["Si", 0.1659, 0.6662, 0.5526], ["Si", 0.3334, 0.0001, 0.5529], ["Si", 0.1662, 0.1664, 0.5533], ["Si", 0.3336, 0.4995, 0.5528], ["Si", 0.5003, 0.8334, 0.5528], ["Si", 0.4992, 0.3332, 0.5536], ["Si", 0.6663, 0.6666, 0.5531], ["Si", 0.8333, 0.9997, 0.5538], ["Si", 0.6668, 0.1665, 0.5533], ["Si", 0.8334, 0.5, 0.5531], ["Si", 0.9995, 0.8336, 0.5528], ["Si", 1.0, 0.3329, 0.5529], ["C", 0.1667, 0.5, 0.5392], ["C", 0.3333, 0.8333, 0.5392], ["C", 0.1667, 1.0, 0.5392], ["C", 0.3333, 0.3333, 0.5392], ["C", 0.5, 0.6667, 0.5392], ["C", 0.5, 0.1667, 0.5392], ["C", 0.6667, 0.5, 0.5392], ["C", 0.8333, 0.8333, 0.5392], ["C", 0.6667, 1.0, 0.5392], ["C", 0.8333, 0.3333, 0.5392], ["C", 0.0, 0.6667, 0.5392], ["C", 0.0, 0.1667, 0.5392], ["Si", 0.1667, 0.5, 0.4971], ["Si", 0.3333, 0.8333, 0.4971], ["Si", 0.1667, 1.0, 0.4971], ["Si", 0.3333, 0.3333, 0.4971], ["Si", 0.5, 0.6667, 0.4971], ["Si", 0.5, 0.1667, 0.4971], ["Si", 0.6667, 0.5, 0.4971], ["Si", 0.8333, 0.8333, 0.4971], ["Si", 0.6667, 1.0, 0.4971], ["Si", 0.8333, 0.3333, 0.4971], ["Si", 0.0, 0.6667, 0.4971], ["Si", 0.0, 0.1667, 0.4971], ["C", 0.1667, 0.6667, 0.4831], ["C", 0.3333, 0.0, 0.4831], ["C", 0.1667, 0.1667, 0.4831], ["C", 0.3333, 0.5, 0.4831], ["C", 0.5, 0.8333, 0.4831], ["C", 0.5, 0.3333, 0.4831], ["C", 0.6667, 0.6667, 0.4831], ["C", 0.8333, 0.0, 0.4831], ["C", 0.6667, 0.1667, 0.4831], ["C", 0.8333, 0.5, 0.4831], ["C", 0.0, 0.8333, 0.4831], ["C", 0.0, 0.3333, 0.4831], ["Si", 0.1667, 0.6667, 0.4411], ["Si", 0.3333, 0.0, 0.4411], ["Si", 0.1667, 0.1667, 0.4411], ["Si", 0.3333, 0.5, 0.4411], ["Si", 0.5, 0.8333, 0.4411], ["Si", 0.5, 0.3333, 0.4411], ["Si", 0.6667, 0.6667, 0.4411], ["Si", 0.8333, 0.0, 0.4411], ["Si", 0.6667, 0.1667, 0.4411], ["Si", 0.8333, 0.5, 0.4411], ["Si", 0.0, 0.8333, 0.4411], ["Si", 0.0, 0.3333, 0.4411], ["C", 1.0, 0.5, 0.4273], ["C", 0.1667, 0.8333, 0.4273], ["C", 0.0, 0.0, 0.4273], ["C", 0.1667, 0.3333, 0.4273], ["C", 0.3333, 0.6667, 0.4273], ["C", 0.3333, 0.1667, 0.4273], ["C", 0.5, 0.5, 0.4273], ["C", 0.6667, 0.8333, 0.4273], ["C", 0.5, 1.0, 0.4273], ["C", 0.6667, 0.3333, 0.4273], ["C", 0.8333, 0.6667, 0.4273], ["C", 0.8333, 0.1667, 0.4273], ["Si", 1.0, 0.5, 0.3852], ["Si", 0.1667, 0.8333, 0.3852], ["Si", 0.0, 0.0, 0.3852], ["Si", 0.1667, 0.3333, 0.3852], ["Si", 0.3333, 0.6667, 0.3852], ["Si", 0.3333, 0.1667, 0.3852], ["Si", 0.5, 0.5, 0.3852], ["Si", 0.6667, 0.8333, 0.3852], ["Si", 0.5, 1.0, 0.3852], ["Si", 0.6667, 0.3333, 0.3852], ["Si", 0.8333, 0.6667, 0.3852], ["Si", 0.8333, 0.1667, 0.3852], ["C", 0.1667, 0.6667, 0.3712], ["C", 0.3333, 0.0, 0.3712], ["C", 0.1667, 0.1667, 0.3712], ["C", 0.3333, 0.5, 0.3712], ["C", 0.5, 0.8333, 0.3712], ["C", 0.5, 0.3333, 0.3712], ["C", 0.6667, 0.6667, 0.3712], ["C", 0.8333, 0.0, 0.3712], ["C", 0.6667, 0.1667, 0.3712], ["C", 0.8333, 0.5, 0.3712], ["C", 0.0, 0.8333, 0.3712], ["C", 0.0, 0.3333, 0.3712], ["H", 0.1667, 0.6667, 0.3474], ["H", 0.3333, 0.0, 0.3474], ["H", 0.1667, 0.1667, 0.3474], ["H", 0.3333, 0.5, 0.3474], ["H", 0.5, 0.8333, 0.3474], ["H", 0.5, 0.3333, 0.3474], ["H", 0.6667, 0.6667, 0.3474], ["H", 0.8333, 0.0, 0.3474], ["H", 0.6667, 0.1667, 0.3474], ["H", 0.8333, 0.5, 0.3474], ["H", 0.0, 0.8333, 0.3474], ["H", 0.0, 0.3333, 0.3474], ["Si", 0.9993, 0.5034, 0.0009], ["Si", 0.1679, 0.8392, 0.9983], ["Si", 0.0016, 0.003, 0.999], ["Si", 0.1681, 0.3338, 0.9993], ["Si", 0.3286, 0.6658, 0.9993], ["Si", 0.3374, 0.1707, 0.0014], ["Si", 0.4975, 0.4991, 1.0], ["Si", 0.6675, 0.8329, 0.9997], ["Si", 0.5014, 0.0046, 0.9988], ["Si", 0.6659, 0.3374, 0.0001], ["Si", 0.8321, 0.6671, 0.0001], ["Si", 0.8353, 0.1721, 0.998], ["C", 0.1659, 0.6711, 0.0134], ["C", 0.334, 0.0013, 0.0139], ["C", 0.1675, 0.1678, 0.0141], ["C", 0.3322, 0.5019, 0.0137], ["C", 0.4997, 0.8339, 0.0126], ["C", 0.5012, 0.3358, 0.015], ["C", 0.6665, 0.6673, 0.0138], ["C", 0.8337, 0.0026, 0.0125], ["C", 0.6685, 0.1704, 0.013], ["C", 0.8329, 0.5021, 0.0143], ["C", 0.9995, 0.8346, 0.0131], ["C", 0.0012, 0.3362, 0.0134], ["Si", 0.1667, 0.6678, 0.0557], ["Si", 0.3333, 0.9998, 0.0557], ["Si", 0.1666, 0.1668, 0.0558], ["Si", 0.3331, 0.5003, 0.0556], ["Si", 0.5, 0.8332, 0.0553], ["Si", 0.5002, 0.3337, 0.0563], ["Si", 0.6666, 0.6669, 0.0559], ["Si", 0.8334, 0.0006, 0.0552], ["Si", 0.6671, 0.1672, 0.0553], ["Si", 0.8332, 0.5004, 0.0561], ["Si", 0.0001, 0.8336, 0.0555], ["Si", 0.0001, 0.3335, 0.0556], ["C", 0.1667, 0.5, 0.0698], ["C", 0.3333, 0.8333, 0.0698], ["C", 0.1667, 1.0, 0.0698], ["C", 0.3333, 0.3333, 0.0698], ["C", 0.5, 0.6667, 0.0698], ["C", 0.5, 0.1667, 0.0698], ["C", 0.6667, 0.5, 0.0698], ["C", 0.8333, 0.8333, 0.0698], ["C", 0.6667, 1.0, 0.0698], ["C", 0.8333, 0.3333, 0.0698], ["C", 0.0, 0.6667, 0.0698], ["C", 0.0, 0.1667, 0.0698], ["Si", 0.1667, 0.5, 0.1119], ["Si", 0.3333, 0.8333, 0.1119], ["Si", 0.1667, 1.0, 0.1119], ["Si", 0.3333, 0.3333, 0.1119], ["Si", 0.5, 0.6667, 0.1119], ["Si", 0.5, 0.1667, 0.1119], ["Si", 0.6667, 0.5, 0.1119], ["Si", 0.8333, 0.8333, 0.1119], ["Si", 0.6667, 1.0, 0.1119], ["Si", 0.8333, 0.3333, 0.1119], ["Si", 0.0, 0.6667, 0.1119], ["Si", 0.0, 0.1667, 0.1119], ["C", 0.1667, 0.6667, 0.1259], ["C", 0.3333, 0.0, 0.1259], ["C", 0.1667, 0.1667, 0.1259], ["C", 0.3333, 0.5, 0.1259], ["C", 0.5, 0.8333, 0.1259], ["C", 0.5, 0.3333, 0.1259], ["C", 0.6667, 0.6667, 0.1259], ["C", 0.8333, 0.0, 0.1259], ["C", 0.6667, 0.1667, 0.1259], ["C", 0.8333, 0.5, 0.1259], ["C", 0.0, 0.8333, 0.1259], ["C", 0.0, 0.3333, 0.1259], ["Si", 0.1667, 0.6667, 0.1679], ["Si", 0.3333, 0.0, 0.1679], ["Si", 0.1667, 0.1667, 0.1679], ["Si", 0.3333, 0.5, 0.1679], ["Si", 0.5, 0.8333, 0.1679], ["Si", 0.5, 0.3333, 0.1679], ["Si", 0.6667, 0.6667, 0.1679], ["Si", 0.8333, 0.0, 0.1679], ["Si", 0.6667, 0.1667, 0.1679], ["Si", 0.8333, 0.5, 0.1679], ["Si", 0.0, 0.8333, 0.1679], ["Si", 0.0, 0.3333, 0.1679], ["C", 1.0, 0.5, 0.1817], ["C", 0.1667, 0.8333, 0.1817], ["C", 0.0, 0.0, 0.1817], ["C", 0.1667, 0.3333, 0.1817], ["C", 0.3333, 0.6667, 0.1817], ["C", 0.3333, 0.1667, 0.1817], ["C", 0.5, 0.5, 0.1817], ["C", 0.6667, 0.8333, 0.1817], ["C", 0.5, 1.0, 0.1817], ["C", 0.6667, 0.3333, 0.1817], ["C", 0.8333, 0.6667, 0.1817], ["C", 0.8333, 0.1667, 0.1817], ["Si", 1.0, 0.5, 0.2238], ["Si", 0.1667, 0.8333, 0.2238], ["Si", 0.0, 0.0, 0.2238], ["Si", 0.1667, 0.3333, 0.2238], ["Si", 0.3333, 0.6667, 0.2238], ["Si", 0.3333, 0.1667, 0.2238], ["Si", 0.5, 0.5, 0.2238], ["Si", 0.6667, 0.8333, 0.2238], ["Si", 0.5, 1.0, 0.2238], ["Si", 0.6667, 0.3333, 0.2238], ["Si", 0.8333, 0.6667, 0.2238], ["Si", 0.8333, 0.1667, 0.2238], ["C", 0.1667, 0.6667, 0.2378], ["C", 0.3333, 0.0, 0.2378], ["C", 0.1667, 0.1667, 0.2378], ["C", 0.3333, 0.5, 0.2378], ["C", 0.5, 0.8333, 0.2378], ["C", 0.5, 0.3333, 0.2378], ["C", 0.6667, 0.6667, 0.2378], ["C", 0.8333, 0.0, 0.2378], ["C", 0.6667, 0.1667, 0.2378], ["C", 0.8333, 0.5, 0.2378], ["C", 0.0, 0.8333, 0.2378], ["C", 0.0, 0.3333, 0.2378], ["H", 0.1667, 0.6667, 0.2616], ["H", 0.3333, 0.0, 0.2616], ["H", 0.1667, 0.1667, 0.2616], ["H", 0.3333, 0.5, 0.2616], ["H", 0.5, 0.8333, 0.2616], ["H", 0.5, 0.3333, 0.2616], ["H", 0.6667, 0.6667, 0.2616], ["H", 0.8333, 0.0, 0.2616], ["H", 0.6667, 0.1667, 0.2616], ["H", 0.8333, 0.5, 0.2616], ["H", 0.0, 0.8333, 0.2616], ["H", 0.0, 0.3333, 0.2616], ["Ga", 0.1693, 0.1704, 0.6721], ["O", 0.6752, 0.8716, 0.7393], ["O", 0.0817, 0.4431, 0.9169], ["O", 0.0317, 0.2058, 0.6945], ["Ga", 0.504, 0.7063, 0.7322], ["O", 0.229, 0.7774, 0.8063], ["O", 0.7515, 0.0326, 0.8507], ["O", 0.8458, 0.1838, 0.9618], ["O", 0.6317, 0.2768, 0.8463], ["O", 0.9781, 0.1749, 0.9025], ["Lu", 0.4932, 0.3483, 0.9332], ["Ga", 0.826, 0.8512, 0.7538], ["O", 0.1856, 0.5726, 0.856], ["O", 0.2437, 0.1331, 0.9115], ["Ga", 0.7413, 0.7368, 0.9374], ["O", 0.4768, 0.5339, 0.7455], ["Ga", 0.1056, 0.5689, 0.8181], ["O", 0.1782, 0.3375, 0.6456], ["Ga", 0.0317, 0.1917, 0.7359], ["O", 0.5051, 0.0068, 0.9629], ["O", 0.15, 0.8189, 0.6441], ["O", 0.9476, 0.5182, 0.7391], ["O", 0.9867, 0.6368, 0.9143], ["Ga", 0.2415, 0.2084, 0.7843], ["O", 0.55, 0.6915, 0.8546], ["Ga", 0.1787, 0.0253, 0.9457], ["O", 0.6695, 0.3397, 0.6439], ["O", 0.0258, 0.6886, 0.6935], ["O", 0.6698, 0.4816, 0.7002], ["O", 0.0113, 0.0051, 0.9626], ["Ga", 0.6561, 0.3105, 0.6826], ["O", 0.3299, 0.8316, 0.6877], ["Ga", 0.4494, 0.2605, 0.8361], ["O", 0.169, 0.9961, 0.6927], ["Ga", 0.1428, 0.6472, 0.7264], ["Ga", 0.7198, 0.0215, 0.7736], ["O", 0.0743, 0.1612, 0.8015], ["O", 0.3098, 0.1345, 0.7531], ["O", 0.9449, 0.5573, 0.8035], ["Ga", 0.5417, 0.1434, 0.78], ["O", 0.7171, 0.1668, 0.798], ["O", 0.8158, 0.3088, 0.6977], ["O", 0.9782, 0.9906, 0.8595], ["Ga", 0.0112, 0.2687, 0.9394], ["O", 0.4008, 0.1038, 0.8066], ["O", 0.0116, 0.4945, 0.645], ["Ga", 0.148, 0.6289, 0.9355], ["O", 0.6047, 0.5857, 0.9147], ["O", 0.0042, 0.0034, 0.7408], ["O", 0.3937, 0.3582, 0.8046], ["Ga", 0.1542, 0.6634, 0.6665], ["O", 0.1258, 0.8141, 0.8622], ["Ga", 0.3184, 0.488, 0.6753], ["O", 0.3131, 0.6678, 0.9627], ["O", 0.1627, 0.5211, 0.6925], ["Ga", 0.7676, 0.4213, 0.8716], ["O", 0.8239, 0.6568, 0.9625], ["Ga", 0.2288, 0.9411, 0.8276], ["Ga", 0.1605, 0.1465, 0.8763], ["Ga", 0.1624, 0.9749, 0.735], ["O", 0.1803, 0.4654, 0.8009], ["O", 0.651, 0.9034, 0.9015], ["O", 0.6685, 0.3568, 0.9638], ["O", 0.9928, 0.5144, 0.964], ["Ga", 0.8461, 0.9943, 0.8885], ["O", 0.3453, 0.173, 0.9649], ["Ga", 0.9624, 0.7525, 0.8862], ["O", 0.8313, 0.6846, 0.6446], ["O", 0.5042, 0.5201, 0.6465], ["O", 0.4807, 0.412, 0.8622], ["O", 0.4935, 0.4899, 0.9645], ["Ga", 0.8336, 0.4994, 0.9407], ["O", 0.3234, 0.6599, 0.6438], ["Ga", 0.6666, 0.6563, 0.6706], ["O", 0.3009, 0.7581, 0.911], ["Ga", 0.0023, 0.7201, 0.7822], ["O", 0.4221, 0.889, 0.8524], ["O", 0.4479, 0.67, 0.7955], ["O", 0.0166, 0.9992, 0.647], ["Lu", 0.3537, 0.4993, 0.8355], ["O", 0.3248, 0.333, 0.6917], ["Ga", 0.9602, 0.9892, 0.818], ["O", 0.4807, 0.1713, 0.6968], ["Ga", 0.623, 0.592, 0.8746], ["O", 0.4903, 0.6728, 0.6907], ["Ga", 0.8148, 0.3219, 0.7402], ["O", 0.8029, 0.6099, 0.864], ["O", 0.846, 0.6926, 0.756], ["O", 0.0561, 0.8897, 0.8043], ["Ga", 0.316, 0.5042, 0.7708], ["O", 0.4887, 0.9866, 0.6453], ["Ga", 0.3824, 0.7919, 0.7855], ["O", 0.8974, 0.3566, 0.8585], ["O", 0.3136, 0.1399, 0.6458], ["Ga", 0.8505, 0.6143, 0.7183], ["Ga", 0.576, 0.8719, 0.8624], ["O", 0.1866, 0.323, 0.8631], ["O", 0.861, 0.1798, 0.7491], ["Ga", 0.9928, 0.8328, 0.6711], ["Ga", 0.3524, 0.0165, 0.674], ["O", 0.6314, 0.2856, 0.7513], ["O", 0.2724, 0.1092, 0.8499], ["O", 0.8253, 0.7664, 0.6968], ["O", 0.1398, 0.8022, 0.7487], ["O", 0.2119, 0.3181, 0.7516], ["Ga", 0.2592, 0.7588, 0.8725], ["O", 0.3127, 0.67, 0.7466], ["O", 0.8006, 0.9188, 0.7913], ["O", 0.8769, 0.8439, 0.9075], ["O", 0.8503, 0.1837, 0.6454], ["O", 0.7049, 0.3878, 0.9099], ["Ga", 0.0639, 0.3793, 0.8785], ["Ga", 0.9656, 0.318, 0.6738], ["Lu", 0.4567, 0.3348, 0.728], ["O", 0.5167, 0.9624, 0.7679], ["O", 0.6645, 0.8211, 0.9623], ["O", 0.6445, 0.8208, 0.6464], ["Ga", 0.4794, 0.8197, 0.6656], ["Ga", 0.7475, 0.194, 0.8379], ["O", 0.1678, 0.327, 0.9633], ["Lu", 0.4967, 0.8456, 0.9375], ["O", 0.1709, 0.853, 0.9613]]}, "structure_after_r2scan": {"lattice_angstrom": [[9.228, 5.328, 0.0], [-9.228, 5.328, 0.0], [0.0, 0.0, 45.001]], "sites_fractional": [["Si", 0.9997, 0.4962, 0.6087], ["Si", 0.1644, 0.831, 0.6075], ["Si", 0.002, 0.9994, 0.6102], ["Si", 0.1684, 0.3338, 0.6086], ["Si", 0.3321, 0.6645, 0.6067], ["Si", 0.3318, 0.163, 0.6096], ["Si", 0.5017, 0.5022, 0.6098], ["Si", 0.666, 0.8337, 0.6091], ["Si", 0.5005, 0.0, 0.6084], ["Si", 0.6673, 0.3334, 0.6093], ["Si", 0.8337, 0.6683, 0.6081], ["Si", 0.837, 0.1692, 0.6101], ["C", 0.1656, 0.665, 0.5945], ["C", 0.3332, 0.9986, 0.595], ["C", 0.1667, 0.1662, 0.5956], ["C", 0.3346, 0.4993, 0.5949], ["C", 0.5001, 0.8331, 0.5948], ["C", 0.4986, 0.3329, 0.5962], ["C", 0.6665, 0.6673, 0.595], ["C", 0.8344, 0.9995, 0.5965], ["C", 0.6678, 0.1662, 0.5955], ["C", 0.8345, 0.5007, 0.5954], ["C", 0.0004, 0.8342, 0.5946], ["C", 0.0021, 0.333, 0.5946], ["Si", 0.166, 0.6661, 0.5526], ["Si", 0.3335, 0.0, 0.5529], ["Si", 0.1663, 0.1664, 0.5533], ["Si", 0.3336, 0.4994, 0.5528], ["Si", 0.5003, 0.8336, 0.5528], ["Si", 0.4994, 0.3333, 0.5536], ["Si", 0.6664, 0.6666, 0.553], ["Si", 0.8337, 0.9999, 0.5537], ["Si", 0.667, 0.1665, 0.5534], ["Si", 0.8336, 0.5001, 0.5532], ["Si", 0.9999, 0.8338, 0.5528], ["Si", 0.0002, 0.3331, 0.553], ["C", 0.1667, 0.5, 0.5392], ["C", 0.3333, 0.8333, 0.5392], ["C", 0.1667, 1.0, 0.5392], ["C", 0.3333, 0.3333, 0.5392], ["C", 0.5, 0.6667, 0.5392], ["C", 0.5, 0.1667, 0.5392], ["C", 0.6667, 0.5, 0.5392], ["C", 0.8333, 0.8333, 0.5392], ["C", 0.6667, 1.0, 0.5392], ["C", 0.8333, 0.3333, 0.5392], ["C", 0.0, 0.6667, 0.5392], ["C", 0.0, 0.1667, 0.5392], ["Si", 0.1667, 0.5, 0.4971], ["Si", 0.3333, 0.8333, 0.4971], ["Si", 0.1667, 1.0, 0.4971], ["Si", 0.3333, 0.3333, 0.4971], ["Si", 0.5, 0.6667, 0.4971], ["Si", 0.5, 0.1667, 0.4971], ["Si", 0.6667, 0.5, 0.4971], ["Si", 0.8333, 0.8333, 0.4971], ["Si", 0.6667, 1.0, 0.4971], ["Si", 0.8333, 0.3333, 0.4971], ["Si", 0.0, 0.6667, 0.4971], ["Si", 0.0, 0.1667, 0.4971], ["C", 0.1667, 0.6667, 0.4831], ["C", 0.3333, 0.0, 0.4831], ["C", 0.1667, 0.1667, 0.4831], ["C", 0.3333, 0.5, 0.4831], ["C", 0.5, 0.8333, 0.4831], ["C", 0.5, 0.3333, 0.4831], ["C", 0.6667, 0.6667, 0.4831], ["C", 0.8333, 0.0, 0.4831], ["C", 0.6667, 0.1667, 0.4831], ["C", 0.8333, 0.5, 0.4831], ["C", 0.0, 0.8333, 0.4831], ["C", 0.0, 0.3333, 0.4831], ["Si", 0.1667, 0.6667, 0.4411], ["Si", 0.3333, 0.0, 0.4411], ["Si", 0.1667, 0.1667, 0.4411], ["Si", 0.3333, 0.5, 0.4411], ["Si", 0.5, 0.8333, 0.4411], ["Si", 0.5, 0.3333, 0.4411], ["Si", 0.6667, 0.6667, 0.4411], ["Si", 0.8333, 0.0, 0.4411], ["Si", 0.6667, 0.1667, 0.4411], ["Si", 0.8333, 0.5, 0.4411], ["Si", 0.0, 0.8333, 0.4411], ["Si", 0.0, 0.3333, 0.4411], ["C", 1.0, 0.5, 0.4273], ["C", 0.1667, 0.8333, 0.4273], ["C", 0.0, 0.0, 0.4273], ["C", 0.1667, 0.3333, 0.4273], ["C", 0.3333, 0.6667, 0.4273], ["C", 0.3333, 0.1667, 0.4273], ["C", 0.5, 0.5, 0.4273], ["C", 0.6667, 0.8333, 0.4273], ["C", 0.5, 1.0, 0.4273], ["C", 0.6667, 0.3333, 0.4273], ["C", 0.8333, 0.6667, 0.4273], ["C", 0.8333, 0.1667, 0.4273], ["Si", 1.0, 0.5, 0.3852], ["Si", 0.1667, 0.8333, 0.3852], ["Si", 0.0, 0.0, 0.3852], ["Si", 0.1667, 0.3333, 0.3852], ["Si", 0.3333, 0.6667, 0.3852], ["Si", 0.3333, 0.1667, 0.3852], ["Si", 0.5, 0.5, 0.3852], ["Si", 0.6667, 0.8333, 0.3852], ["Si", 0.5, 1.0, 0.3852], ["Si", 0.6667, 0.3333, 0.3852], ["Si", 0.8333, 0.6667, 0.3852], ["Si", 0.8333, 0.1667, 0.3852], ["C", 0.1667, 0.6667, 0.3712], ["C", 0.3333, 0.0, 0.3712], ["C", 0.1667, 0.1667, 0.3712], ["C", 0.3333, 0.5, 0.3712], ["C", 0.5, 0.8333, 0.3712], ["C", 0.5, 0.3333, 0.3712], ["C", 0.6667, 0.6667, 0.3712], ["C", 0.8333, 0.0, 0.3712], ["C", 0.6667, 0.1667, 0.3712], ["C", 0.8333, 0.5, 0.3712], ["C", 0.0, 0.8333, 0.3712], ["C", 0.0, 0.3333, 0.3712], ["H", 0.1667, 0.6667, 0.3474], ["H", 0.3333, 0.0, 0.3474], ["H", 0.1667, 0.1667, 0.3474], ["H", 0.3333, 0.5, 0.3474], ["H", 0.5, 0.8333, 0.3474], ["H", 0.5, 0.3333, 0.3474], ["H", 0.6667, 0.6667, 0.3474], ["H", 0.8333, 0.0, 0.3474], ["H", 0.6667, 0.1667, 0.3474], ["H", 0.8333, 0.5, 0.3474], ["H", 0.0, 0.8333, 0.3474], ["H", 0.0, 0.3333, 0.3474], ["Si", 0.9984, 0.5005, 0.0014], ["Si", 0.1668, 0.837, 0.9987], ["Si", 0.0005, 0.0012, 0.9994], ["Si", 0.1662, 0.3312, 0.9998], ["Si", 0.3272, 0.663, 0.9998], ["Si", 0.3356, 0.1682, 0.0018], ["Si", 0.4965, 0.4969, 0.0003], ["Si", 0.6664, 0.8302, 0.9998], ["Si", 0.5, 0.0022, 0.999], ["Si", 0.665, 0.3347, 0.0007], ["Si", 0.8313, 0.6648, 0.0003], ["Si", 0.8336, 0.1691, 0.9986], ["C", 0.1647, 0.6687, 0.0136], ["C", 0.3334, 0.9996, 0.0141], ["C", 0.1665, 0.1659, 0.0145], ["C", 0.3311, 0.4995, 0.0138], ["C", 0.4988, 0.8317, 0.0126], ["C", 0.4999, 0.3335, 0.0151], ["C", 0.6658, 0.6652, 0.0139], ["C", 0.8322, 0.0001, 0.0126], ["C", 0.667, 0.1678, 0.0132], ["C", 0.8324, 0.5003, 0.0144], ["C", 0.9983, 0.8328, 0.0132], ["C", 0.9999, 0.334, 0.0138], ["Si", 0.1664, 0.6674, 0.0557], ["Si", 0.3332, 0.9995, 0.0558], ["Si", 0.1665, 0.1664, 0.056], ["Si", 0.3327, 0.4998, 0.0557], ["Si", 0.4998, 0.8328, 0.0553], ["Si", 0.4999, 0.3331, 0.0564], ["Si", 0.6666, 0.6665, 0.0559], ["Si", 0.8332, 0.0, 0.0553], ["Si", 0.6667, 0.1668, 0.0554], ["Si", 0.8331, 0.5, 0.0562], ["Si", 0.9998, 0.8332, 0.0555], ["Si", 0.9999, 0.3332, 0.0557], ["C", 0.1667, 0.5, 0.0698], ["C", 0.3333, 0.8333, 0.0698], ["C", 0.1667, 1.0, 0.0698], ["C", 0.3333, 0.3333, 0.0698], ["C", 0.5, 0.6667, 0.0698], ["C", 0.5, 0.1667, 0.0698], ["C", 0.6667, 0.5, 0.0698], ["C", 0.8333, 0.8333, 0.0698], ["C", 0.6667, 1.0, 0.0698], ["C", 0.8333, 0.3333, 0.0698], ["C", 0.0, 0.6667, 0.0698], ["C", 0.0, 0.1667, 0.0698], ["Si", 0.1667, 0.5, 0.1119], ["Si", 0.3333, 0.8333, 0.1119], ["Si", 0.1667, 1.0, 0.1119], ["Si", 0.3333, 0.3333, 0.1119], ["Si", 0.5, 0.6667, 0.1119], ["Si", 0.5, 0.1667, 0.1119], ["Si", 0.6667, 0.5, 0.1119], ["Si", 0.8333, 0.8333, 0.1119], ["Si", 0.6667, 1.0, 0.1119], ["Si", 0.8333, 0.3333, 0.1119], ["Si", 0.0, 0.6667, 0.1119], ["Si", 0.0, 0.1667, 0.1119], ["C", 0.1667, 0.6667, 0.1259], ["C", 0.3333, 0.0, 0.1259], ["C", 0.1667, 0.1667, 0.1259], ["C", 0.3333, 0.5, 0.1259], ["C", 0.5, 0.8333, 0.1259], ["C", 0.5, 0.3333, 0.1259], ["C", 0.6667, 0.6667, 0.1259], ["C", 0.8333, 0.0, 0.1259], ["C", 0.6667, 0.1667, 0.1259], ["C", 0.8333, 0.5, 0.1259], ["C", 0.0, 0.8333, 0.1259], ["C", 0.0, 0.3333, 0.1259], ["Si", 0.1667, 0.6667, 0.1679], ["Si", 0.3333, 0.0, 0.1679], ["Si", 0.1667, 0.1667, 0.1679], ["Si", 0.3333, 0.5, 0.1679], ["Si", 0.5, 0.8333, 0.1679], ["Si", 0.5, 0.3333, 0.1679], ["Si", 0.6667, 0.6667, 0.1679], ["Si", 0.8333, 0.0, 0.1679], ["Si", 0.6667, 0.1667, 0.1679], ["Si", 0.8333, 0.5, 0.1679], ["Si", 0.0, 0.8333, 0.1679], ["Si", 0.0, 0.3333, 0.1679], ["C", 1.0, 0.5, 0.1817], ["C", 0.1667, 0.8333, 0.1817], ["C", 0.0, 0.0, 0.1817], ["C", 0.1667, 0.3333, 0.1817], ["C", 0.3333, 0.6667, 0.1817], ["C", 0.3333, 0.1667, 0.1817], ["C", 0.5, 0.5, 0.1817], ["C", 0.6667, 0.8333, 0.1817], ["C", 0.5, 1.0, 0.1817], ["C", 0.6667, 0.3333, 0.1817], ["C", 0.8333, 0.6667, 0.1817], ["C", 0.8333, 0.1667, 0.1817], ["Si", 1.0, 0.5, 0.2238], ["Si", 0.1667, 0.8333, 0.2238], ["Si", 0.0, 0.0, 0.2238], ["Si", 0.1667, 0.3333, 0.2238], ["Si", 0.3333, 0.6667, 0.2238], ["Si", 0.3333, 0.1667, 0.2238], ["Si", 0.5, 0.5, 0.2238], ["Si", 0.6667, 0.8333, 0.2238], ["Si", 0.5, 1.0, 0.2238], ["Si", 0.6667, 0.3333, 0.2238], ["Si", 0.8333, 0.6667, 0.2238], ["Si", 0.8333, 0.1667, 0.2238], ["C", 0.1667, 0.6667, 0.2378], ["C", 0.3333, 0.0, 0.2378], ["C", 0.1667, 0.1667, 0.2378], ["C", 0.3333, 0.5, 0.2378], ["C", 0.5, 0.8333, 0.2378], ["C", 0.5, 0.3333, 0.2378], ["C", 0.6667, 0.6667, 0.2378], ["C", 0.8333, 0.0, 0.2378], ["C", 0.6667, 0.1667, 0.2378], ["C", 0.8333, 0.5, 0.2378], ["C", 0.0, 0.8333, 0.2378], ["C", 0.0, 0.3333, 0.2378], ["H", 0.1667, 0.6667, 0.2616], ["H", 0.3333, 0.0, 0.2616], ["H", 0.1667, 0.1667, 0.2616], ["H", 0.3333, 0.5, 0.2616], ["H", 0.5, 0.8333, 0.2616], ["H", 0.5, 0.3333, 0.2616], ["H", 0.6667, 0.6667, 0.2616], ["H", 0.8333, 0.0, 0.2616], ["H", 0.6667, 0.1667, 0.2616], ["H", 0.8333, 0.5, 0.2616], ["H", 0.0, 0.8333, 0.2616], ["H", 0.0, 0.3333, 0.2616], ["Ga", 0.1743, 0.1693, 0.6717], ["O", 0.6803, 0.8612, 0.74], ["O", 0.0797, 0.4293, 0.9172], ["O", 0.0358, 0.1995, 0.6943], ["Ga", 0.5091, 0.6976, 0.7322], ["O", 0.2292, 0.7606, 0.8059], ["O", 0.7459, 0.0181, 0.8514], ["O", 0.8419, 0.1786, 0.9624], ["O", 0.6302, 0.2624, 0.8473], ["O", 0.9686, 0.1625, 0.9029], ["Lu", 0.4931, 0.3426, 0.9343], ["Ga", 0.8329, 0.8422, 0.7535], ["O", 0.1819, 0.5549, 0.8557], ["O", 0.2372, 0.1206, 0.9115], ["Ga", 0.7351, 0.7271, 0.9376], ["O", 0.4801, 0.5243, 0.7451], ["Ga", 0.1041, 0.5512, 0.8176], ["O", 0.1793, 0.3373, 0.6459], ["Ga", 0.035, 0.1812, 0.7355], ["O", 0.5026, 0.002, 0.9631], ["O", 0.1518, 0.8176, 0.6444], ["O", 0.9571, 0.5095, 0.7391], ["O", 0.9851, 0.6264, 0.9146], ["Ga", 0.2446, 0.196, 0.7837], ["O", 0.5414, 0.6769, 0.8556], ["Ga", 0.1753, 0.0191, 0.9463], ["O", 0.6711, 0.3417, 0.6444], ["O", 0.0279, 0.6851, 0.6934], ["O", 0.6773, 0.4648, 0.7034], ["O", 0.0099, 0.005, 0.9629], ["Ga", 0.6647, 0.3036, 0.6827], ["O", 0.3315, 0.83, 0.688], ["Ga", 0.4512, 0.2479, 0.8358], ["O", 0.173, 0.9929, 0.6926], ["Ga", 0.1492, 0.6391, 0.7261], ["Ga", 0.7254, 0.0106, 0.774], ["O", 0.0803, 0.1484, 0.802], ["O", 0.3173, 0.1246, 0.7531], ["O", 0.9459, 0.5462, 0.8033], ["Ga", 0.544, 0.1284, 0.7799], ["O", 0.7189, 0.1525, 0.7986], ["O", 0.823, 0.2992, 0.6978], ["O", 0.9775, 0.9795, 0.8594], ["Ga", 0.0061, 0.254, 0.9402], ["O", 0.4057, 0.0892, 0.807], ["O", 0.014, 0.4935, 0.6453], ["Ga", 0.1457, 0.6129, 0.9357], ["O", 0.6016, 0.5762, 0.9146], ["O", 0.0118, 0.9952, 0.7412], ["O", 0.3951, 0.344, 0.8045], ["Ga", 0.1568, 0.6608, 0.6663], ["O", 0.1235, 0.8006, 0.8626], ["Ga", 0.3283, 0.487, 0.6742], ["O", 0.3114, 0.6627, 0.9632], ["O", 0.1696, 0.5194, 0.6923], ["Ga", 0.7661, 0.4089, 0.8721], ["O", 0.8223, 0.6521, 0.9627], ["Ga", 0.2361, 0.9267, 0.8284], ["Ga", 0.1618, 0.1315, 0.8757], ["Ga", 0.1699, 0.9665, 0.7345], ["O", 0.1794, 0.4497, 0.8001], ["O", 0.6462, 0.8901, 0.9016], ["O", 0.6669, 0.3531, 0.9644], ["O", 0.9916, 0.5093, 0.9643], ["Ga", 0.8424, 0.9815, 0.8883], ["O", 0.3416, 0.1694, 0.9652], ["Ga", 0.9599, 0.7406, 0.8866], ["O", 0.8326, 0.6882, 0.6445], ["O", 0.5057, 0.5245, 0.6467], ["O", 0.48, 0.3995, 0.8617], ["O", 0.4934, 0.4869, 0.9648], ["Ga", 0.8321, 0.4921, 0.9412], ["O", 0.3267, 0.6607, 0.644], ["Ga", 0.6725, 0.6765, 0.6686], ["O", 0.2972, 0.742, 0.9109], ["Ga", 0.0111, 0.7105, 0.782], ["O", 0.4138, 0.8746, 0.8529], ["O", 0.4461, 0.653, 0.796], ["O", 0.0186, 0.9979, 0.6473], ["Lu", 0.3514, 0.4835, 0.8357], ["O", 0.3308, 0.3314, 0.6916], ["Ga", 0.9664, 0.9753, 0.8179], ["O", 0.4867, 0.1648, 0.6964], ["Ga", 0.6203, 0.5798, 0.8746], ["O", 0.4967, 0.6754, 0.6905], ["Ga", 0.8206, 0.3132, 0.7401], ["O", 0.8004, 0.5977, 0.8644], ["O", 0.8559, 0.6857, 0.7555], ["O", 0.063, 0.8773, 0.8048], ["Ga", 0.3178, 0.4919, 0.7704], ["O", 0.4898, 0.9861, 0.6454], ["Ga", 0.3839, 0.7768, 0.7853], ["O", 0.8945, 0.3419, 0.8593], ["O", 0.3155, 0.1399, 0.6459], ["Ga", 0.8554, 0.6054, 0.718], ["Ga", 0.5693, 0.8585, 0.8629], ["O", 0.1849, 0.3083, 0.8637], ["O", 0.8665, 0.1706, 0.7497], ["Ga", 0.9962, 0.8302, 0.671], ["Ga", 0.3544, 0.0148, 0.6733], ["O", 0.6366, 0.2719, 0.7519], ["O", 0.2762, 0.0951, 0.8502], ["O", 0.8257, 0.7605, 0.6967], ["O", 0.1489, 0.7946, 0.7484], ["O", 0.2144, 0.3063, 0.7516], ["Ga", 0.2516, 0.7386, 0.8726], ["O", 0.3175, 0.6597, 0.7465], ["O", 0.8072, 0.9076, 0.7913], ["O", 0.873, 0.8323, 0.9076], ["O", 0.8522, 0.1816, 0.6456], ["O", 0.7044, 0.3791, 0.9104], ["Ga", 0.0582, 0.3591, 0.8794], ["Ga", 0.9739, 0.3146, 0.6732], ["Lu", 0.4652, 0.3262, 0.7277], ["O", 0.5209, 0.9477, 0.7687], ["O", 0.6615, 0.8155, 0.9623], ["O", 0.6478, 0.8256, 0.6463], ["Ga", 0.4798, 0.8204, 0.6658], ["Ga", 0.7466, 0.1815, 0.8384], ["O", 0.1638, 0.3232, 0.9639], ["Lu", 0.4927, 0.8398, 0.938], ["O", 0.1687, 0.8505, 0.962]]}, "definitions": "The barrier for holes is the channel's valence edge less the insulator's, and that for electrons is the insulator's conduction edge less the channel's. By our own rule, the glass's valence edge passes over one filled level for every 20 anions, which in oxides usually puts it 0.2 to 0.7 eV under the highest, and with nitrogen can put it further. Its conduction edge passes over up to as many empty levels that are spread over fewer than ten atoms.", "run_times": ["r²SCAN and HSE06 on the channel's crystal (8 atoms): 8 s on 16 vCPUs (Intel Xeon).", "melt, quench and vibrations of the glass with PET-MAD, 6 runs (120 atoms): 2,137 to 2,236 s each on 4 vCPUs (AMD EPYC).", "r²SCAN relaxation of the glass in the DFT code, 6 runs (120 atoms): 237 to 424 s each on 16 vCPUs (AMD EPYC, Intel Xeon).", "levels of the glass in the DFT code, once with HSE06 and twice with dielectric-dependent PBE0, 6 runs (120 atoms): 476 to 861 s each on 16 vCPUs (AMD EPYC, Intel Xeon).", "melt and quench of the insulator on the channel with PET-MAD, 10 runs (290 atoms): 1,416 to 2,298 s each on 16 vCPUs (AMD EPYC).", "r²SCAN relaxation of the stack in the DFT code, 10 runs (386 atoms): 205 to 427 s each on 16 vCPUs (Intel Xeon)."]}